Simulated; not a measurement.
{"formula": "In2Se2S", "space_group": "C2/m", "property": "point defect", "of": {"defect": "S on In's site", "site": ["In", "4i", 0.1189, 0, 0.4444]}, "method": {"name": "HSE06 supercell at one k-point, with the atoms held where r²SCAN+rVV10 left them after a search in PBEsol, and corrected for its size", "program": "VASP 6.6.1, with our DFT code for the band gap and the permittivities, and pydefect 0.10.1 for the correction"}, "notes": ["Charges from +3 to −1 were calculated, in a supercell of 50 atoms whose images lie 10.4 Å apart. There, at one mean-value k-point, away from Γ, VASP relaxed 20 defect structures with PBEsol, and then, with r²SCAN+rVV10, the best at each charge that the defect held. A relaxation stops, often at its first step in the second functional, once it is predicted to gain under 4 meV more in the first or 8 meV in the second, and that gain is counted. One that runs out of steps may have up to 50 meV left. The size correction (after Kumagai and Oba) uses a static permittivity of 8.2 to 15.2 by axis. Of two sites it is on the one that is lowest at a charge of +3, by 0.63 eV in PBEsol. Its other charges were started only there, and on another site its levels may differ.", "Only the nearest neighbours are listed, so longer bonds may be left out.", "The remaining notes are on the crystal's structure and ground state.", "The gap in r²SCAN+rVV10 is typically 20 to 30% too narrow, by our tests."], "caution": "Some of these results are doubtful; see the notes after them.", "values": {"host_band_gap_eV": 1.99, "stable_charges": [1, 0, -1], "transition_levels": [{"charges": "+1/0", "above_valence_band_eV": 1.02, "below_conduction_band_eV": 0.97}, {"charges": "0/-1", "above_valence_band_eV": 1.02, "below_conduction_band_eV": 0.97}]}, "structure": {"cell": {"a": 20.118, "b": 3.967, "c": 6.797, "beta": 88.14}, "sites": [["In", "4i", 0.1189, 0, 0.4444], ["In", "4i", 0.3357, 0, -0.0011], ["Se", "4i", 0.1009, 0, 0.8141], ["Se", "4i", 0.4396, 0, 0.7226], ["S", "4i", 0.2209, 0, 0.2099]], "relaxed_in": "r²SCAN+rVV10", "starting_structure": "a calculated one from the Alexandria database"}, "ground_state": {"method": "r²SCAN+rVV10", "program": "our DFT code", "energy_above_hull_meV_per_atom": 45, "magnetic_order": "none"}, "notes_on_the_results": {"notes": ["The perfect crystal gains by a distortion that a defect or a carrier set off in another calculation, so it is probably unstable at 0 K, and these numbers are for the undistorted form.", "VASP then ran HSE06 on four of the defect's structures and on the perfect cell, with the atoms held. Those are the states that were stable in r²SCAN or might become so, and the hybrid hasn't tested any other charge. The valence-band top is the perfect cell's highest level, moved by r²SCAN's step from its k-point to the true top, and the gap of 2.0 eV is HSE06's by our DFT code.", "As the Fermi level rises through the gap, the defect's charge goes from +1 to 0, then −1. (+1/0) lies 1.02 eV above the valence-band top and 0.97 eV below the conduction-band bottom. (0/−1) lies 1.02 eV above the valence-band top and 0.97 eV below the conduction-band bottom.", "Counting from the valence-band top, the study from r²SCAN+rVV10's energies, in the same gap, has (+1/0) at 0.87 eV; (0/−1) at 1.03 eV.", "At a charge of +1, it has 3 Se at 2.23 to 2.30 Å, where In had 3 Se at 2.53 to 2.59 Å and 1 S at 2.56 Å (of which 1 S is now 3.01 Å away), and lies 0.4 Å off the site. At a charge of 0, with one unpaired electron and 87% of the atoms' spin on one Se and one S, it has 2 Se at 2.22 to 2.25 Å, where In had 3 Se at 2.53 to 2.59 Å and 1 S at 2.56 Å (of which 1 Se is now 2.97 Å away and 1 S is now 2.96 Å away), and lies 0.7 Å off the site. At a charge of −1, it has 2 Se at 2.24 Å, where In had 3 Se at 2.53 to 2.59 Å and 1 S at 2.56 Å (of which 1 Se is now 3.56 Å away and 1 S is now 2.89 Å away), and lies 1.1 Å off the site, and one Se atom has moved 0.7 Å towards the defect's site.", "The charge 0 is stable by only 0.01 eV, which is within this method's error, so it may not be stable at all.", "The remaining notes are on the crystal's structure and ground state.", "The crystal's relaxation moved far from the starting structure."], "on_the_method": {"known_error": "This sort of defect wasn't checked systematically, but donors' levels deeper than 0.1 eV were 0.3 eV from measured ones on average, and anion vacancies' 0.5 eV."}}, "run_times": {"this_property": ["Our DFT code, r²SCAN single point, 2 runs (10 atoms): 8 s (36 k-points) and 16 s (144 k-points) on 4 vCPUs (AMD EPYC).", "Our DFT code, r²SCAN single point with band energies (10 atoms, 36 k-points, bands at 99 k-points): 9 s on 16 vCPUs (AMD EPYC).", "Our DFT code, r²SCAN single point with band energies, 2 runs (10 atoms, 36 k-points): 8 s (bands at 15 k-points) and 17 s (bands at 59 k-points) on 4 vCPUs (AMD EPYC).", "Our DFT code, HSE06 single point with band energies (10 atoms, 36 k-points, bands at 6 k-points): 94 s on 16 vCPUs (Intel Xeon).", "Our DFT code, r²SCAN single point with band energies (10 atoms, 100 k-points, bands at 4 k-points): 13 s on 4 vCPUs (Intel Xeon).", "Our DFT code, r²SCAN DFPT Γ-point phonons, permittivity and Born charges with their ground state (10 atoms, 60 k-points, 240-point k-mesh for the density and further k-points of its own for the field's response): 96 s on 16 vCPUs (Intel Xeon).", "pydefect, finite-size charge corrections, 24 runs: 2 to 3 s each on 4 vCPUs, summing to 68 s.", "Its runs, timed or not, include those on the perfect crystal, and the semilocal search for the defect's structures."]}}